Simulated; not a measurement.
{"formula": "Rb2NaYF6", "space_group": "Fm-3m", "property": "Seebeck coefficient against doping and temperature", "of": {"carriers": "electrons"}, "method": {"name": "Boltzmann equation at a constant relaxation time, on HSE06's bands with spin–orbit coupling, as our own script fitted them to its levels and r²SCAN's", "program": "The DFT code and BoltzTraP2 26.3.1", "known_error": "In our only tests with gaps over 1 eV in r²SCAN, on three oxides and TiCoSb, whose gaps reach 2.2 eV, it fell short of all 14 measured coefficients, typically by a third."}, "notes": ["BoltzTraP2 interpolated the bands from 36 k-points that symmetry leaves distinct, and misses further points near the edges by about 2 meV.", "Each mass is that of one parabolic band with as many electrons and the same conductivity or Seebeck coefficient.", "While one sign of carrier conducts, the coefficient depends on how the relaxation time changes with energy, and not on its length. The second set of values has scattering in proportion to the density of states, which in doped crystals missed measurements by more, nearly always falling short, and sometimes had the wrong sign.", "The highest power factor is sought among the dopings of 10¹⁷ to 10²¹ per cm³ that give the coefficient the carriers' own sign, and leave the Fermi level within 0.5 eV of the gap.", "Doping only moves the Fermi level in the static crystal's bands, which is crude at 10²¹ per cm³. Phonon drag and polarons are left out, and whether the crystal can be so doped or so heated isn't calculated.", "The remaining notes are on the crystal's structure and ground state.", "The gap of a halide in r²SCAN is typically 25 to 35% too narrow, by our tests."], "caution": "Some of these results are doubtful; see the notes after them.", "structure": {"cell": {"a": 8.829}, "sites": [["Rb", "8c", 0.25, 0.25, 0.25], ["Na", "4a", 0, 0, 0], ["Y", "4b", 0.5, 0.5, 0.5], ["F", "24e", 0.2554, 0, 0]], "relaxed_in": "r²SCAN", "starting_structure": "a measured one from the Crystallography Open Database"}, "values": {"net_doping_per_cm3": [1e+18, 1e+19, 1e+20, 1e+21], "seebeck_coefficient_microvolt_per_K": {"300 K": [-406, -215, -69, null], "600 K": [-496, -300, -126, null], "900 K": [-549, -352, -167, null]}, "seebeck_coefficient_with_scattering_by_density_of_states_microvolt_per_K": {"300 K": [-357, -173, -46, null], "600 K": [-449, -255, -91, null], "900 K": [-501, -305, -127, null]}, "conductivity_over_relaxation_time_1e18_per_ohm_m_s": {"300 K": [0.055, 0.55, 5.4, null], "600 K": [0.054, 0.54, 5.3, null], "900 K": [0.053, 0.53, 5.2, null]}, "fermi_level_above_the_conduction_band_bottom_eV": {"300 K": [-0.06, 0.01, 0.15, null], "600 K": [-0.17, -0.04, 0.13, null], "900 K": [-0.3, -0.12, 0.11, null]}, "conductivity_mass_in_electron_masses": {"300 K": [0.51, 0.51, 0.53, null], "600 K": [0.52, 0.52, 0.53, null], "900 K": [0.53, 0.53, 0.54, null]}, "seebeck_mass_in_electron_masses": {"300 K": [0.51, 0.51, 0.51, null], "600 K": [0.51, 0.51, 0.51, null], "900 K": [0.51, 0.51, 0.51, null]}, "highest_power_factor_over_relaxation_time_1e10_W_per_m_K2_s": {"300 K": 3.0, "600 K": 8.4, "900 K": 15}, "doping_at_that_power_factor_per_cm3": {"300 K": 3e+19, "600 K": 9e+19, "900 K": 2e+20}, "seebeck_coefficient_at_that_power_factor_microvolt_per_K": {"300 K": -129, "600 K": -130, "900 K": -135}, "gap_of_these_bands_eV": 8.83}, "ground_state": {"method": "r²SCAN", "program": "dft", "energy_above_hull_meV_per_atom": 3, "magnetic_order": "none"}, "notes_on_the_results": {"notes": ["The bands are r²SCAN's, corrected by a fit to HSE06's own levels at 36 k-points. Near the edges the fit misses a point that is left out of it by about 1 meV, on average.", "The bands have a gap of 8.83 eV, against a gap of 7.59 eV in r²SCAN with spin–orbit coupling.", "Within 0.3 eV of their bottom, the conduction bands have minima at Γ (one valley).", "A null Seebeck coefficient at one doping is where the Fermi level would lie over 0.5 eV beyond the gap, which wasn't calculated."]}, "run_times": {"this_property": ["r²SCAN+SOC single point with band energies, 2 runs (10 atoms, 4×4×4 k-mesh): 5 s (bands at 16 k-points) and 10 s (bands at 38 k-points) on 16 vCPUs.", "r²SCAN+SOC single point with band energies, 2 runs (10 atoms, 4×4×4 k-mesh): 13 s (bands at 4 k-points) and 14 s (bands at 10 k-points) on 4 vCPUs (Intel Xeon).", "Gaussian-process model of a hybrid's correction to the bands, 3 runs: 1 to 2 s each on 4 vCPUs (AMD EPYC), summing to 4 s.", "HSE06+SOC single point with band energies, 2 runs (10 atoms, 3×3×3 k-mesh, light settings): 40 s (bands at 7 k-points) and 69 s (bands at 25 k-points) on 16 vCPUs (Intel Xeon).", "BoltzTraP2, band interpolation and Boltzmann transport (10 atoms, 16 bands, 36 irreducible k-points): 7 s on 4 vCPUs (AMD EPYC).", "BoltzTraP2, band interpolation and search for valleys (10 atoms, 16 bands, 36 irreducible k-points): 2 s on 4 vCPUs (AMD EPYC).", "Together these used 36 vCPU-minutes."]}}